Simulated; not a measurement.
{"formula": "FeP2TeO8", "space_group": "P-1", "property": "electric field gradients and quadrupole couplings", "method": {"name": "r²SCAN+U (U = 2.5 eV on Fe)", "program": "dft", "known_error": "In our tests on 74 crystals, none a known magnet or with a U, 83 quadrupole couplings lay typically 10% from the measured ones, but small ones can be far off, and in four salts with nearly degenerate d orbitals Fe's Mössbauer splittings were mostly 1.6 to 3 times too large."}, "notes": ["The gradients are for atoms at rest. Vzz is the tensor's principal value of largest size. A coupling is the size of eQVzz/h, for the isotope's tabulated quadrupole moment Q (Stone, IAEA, INDC(NDS)-0833, 2021). A site's number counts its element's sites in the structure's order.", "Spin–orbit coupling is left out, which can move the gradients at and beside Te. In our tests it moved some heavy elements' by next to nothing, and Bi's in Bi₂Se₃ by over half.", "The gradients are those of the magnetic state, whose order, uneven filling of the orbitals or slight distortion can give a site a gradient or an asymmetry that the structure's symmetry forbids. Where it makes a site's atoms differ, the largest is given. An NQR line leaves out the hyperfine field of that order, which would split it.", "The remaining notes are on the crystal's structure and ground state.", "In our tests on oxides, the gap in r²SCAN with a U missed measured ones by 0.5 eV on average, and was about as often too wide as too narrow.", "r²SCAN+U can choose the wrong magnetic order, or give one to a crystal that really has none."], "caution": "Some of these results are doubtful; see the notes after them.", "values": {"sites": {"Fe": {"Vzz_1e21_V_per_m2": 12.8, "asymmetry": 0.4}, "P1": {"Vzz_1e21_V_per_m2": 3.62, "asymmetry": 0.82}, "P2": {"Vzz_1e21_V_per_m2": 4.01, "asymmetry": 0.93}, "Te": {"Vzz_1e21_V_per_m2": -41.5, "asymmetry": 0.12}, "O1": {"Vzz_1e21_V_per_m2": 9.81, "asymmetry": 0.16, "Vzz_axis": "towards a neighbouring P", "isotope": "17O", "quadrupole_coupling_size_MHz": 6.07, "highest_NQR_line_MHz": 1.81}, "O2": {"Vzz_1e21_V_per_m2": 11.5, "asymmetry": 0.11, "Vzz_axis": "at 14° to its shortest bond (to P)", "isotope": "17O", "quadrupole_coupling_size_MHz": 7.1, "highest_NQR_line_MHz": 2.12}, "O3": {"Vzz_1e21_V_per_m2": 8.15, "asymmetry": 0.39, "Vzz_axis": "towards a neighbouring P", "isotope": "17O", "quadrupole_coupling_size_MHz": 5.05, "highest_NQR_line_MHz": 1.47}, "O4": {"Vzz_1e21_V_per_m2": 13.1, "asymmetry": 0.47, "Vzz_axis": "at 24° to its shortest bond (to P)", "isotope": "17O", "quadrupole_coupling_size_MHz": 8.09, "highest_NQR_line_MHz": 2.33}, "O5": {"Vzz_1e21_V_per_m2": 9.81, "asymmetry": 0.64, "Vzz_axis": "at 27° to its shortest bond (to P)", "isotope": "17O", "quadrupole_coupling_size_MHz": 6.07, "highest_NQR_line_MHz": 1.7}, "O6": {"Vzz_1e21_V_per_m2": -7.98, "asymmetry": 0.99, "isotope": "17O", "quadrupole_coupling_size_MHz": 4.94, "highest_NQR_line_MHz": 1.31}, "O7": {"Vzz_1e21_V_per_m2": 12.1, "asymmetry": 0.87, "Vzz_axis": "at 45° to its shortest bond (to P)", "isotope": "17O", "quadrupole_coupling_size_MHz": 7.5, "highest_NQR_line_MHz": 2.02}, "O8": {"Vzz_1e21_V_per_m2": 8.27, "asymmetry": 0.41, "Vzz_axis": "towards a neighbouring P", "isotope": "17O", "quadrupole_coupling_size_MHz": 5.12, "highest_NQR_line_MHz": 1.49}}}, "structure": {"cell": {"a": 4.919, "b": 7.071, "c": 9.824, "alpha": 88.55, "beta": 82.3, "gamma": 88.82}, "sites": [["Fe", "2i", 0.0709, 0.1864, 0.2717], ["P", "2i", 0.1077, 0.7498, 0.3957], ["P", "2i", 0.3628, 0.7204, 0.9121], ["Te", "2i", 0.4121, 0.2822, 0.8037], ["O", "2i", 0.1101, 0.7498, 0.5479], ["O", "2i", 0.1812, 0.2902, 0.6373], ["O", "2i", 0.2153, 0.8826, 0.8491], ["O", "2i", 0.262, 0.5364, 0.8451], ["O", "2i", 0.2767, 0.6975, 0.0699], ["O", "2i", 0.2417, 0.9245, 0.3178], ["O", "2i", 0.3175, 0.5904, 0.3292], ["O", "2i", 0.3275, 0.2671, 0.1104]], "relaxed_in": "r²SCAN+U (U = 2.5 eV on Fe)", "starting_structure": "a calculated one from the Materials Project"}, "ground_state": {"method": "r²SCAN+U", "program": "dft", "energy_above_hull_meV_per_atom": 46, "magnetic_order": "antiferromagnetic"}, "notes_on_the_results": {"notes": ["By Löwdin's projections, O2's p orbital along the axis of Vzz holds 1.50 electrons, and the two across it 1.80 each on average; O4's p orbital along the axis of Vzz holds 1.47 electrons, and the two across it 1.81 each on average; O7's p orbital along the axis of Vzz holds 1.45 electrons, and the two across it 1.78 each on average. These counts move charge from anions to cations, so they compare only between sites with like neighbours, and to about 0.03 electron. In our tests such counts followed large changes of a gradient, but not always those of about 10%.", "Where the asymmetry is near 1, Vzz's sign and axis say little.", "The remaining notes are on the crystal's structure and ground state.", "The crystal's relaxation moved far from the starting structure.", "The electrons with a U may settle in several states, and this is the lowest that a search found in this cell."]}, "run_times": {"this_property": ["r²SCAN+U single point with electric field gradients (48 atoms, 60 k-points, spin-polarised): 2.4 min on 16 vCPUs (AMD EPYC).", "r²SCAN+U single point (48 atoms, 60 k-points, spin-polarised): 2.9 min on 16 vCPUs (AMD EPYC).", "Together these used 84 vCPU-minutes."]}}